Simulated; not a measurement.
{"title": "GeH₄(g) → GeH₃* + H*, at the two atoms of one dimer (bare Si and bare P) on Si(001)-2×1", "sort": "dissociative adsorption", "process": "epitaxy on Si from the vapour, or its doping, pretreatment or contamination", "equation": "GeH₄(g) → GeH₃* + H*", "surface": "Si(001)-2×1: rows of dimers, eight to a cell. It is clean. The site is the two atoms of one dimer (Si and P), which are bare. In the equation, * marks a group on the surface.", "molecules": ["germane"], "series": [{"series": "dissociative adsorption, as the site's atoms change (reaction: GeH₄(g) → GeH₃* + H*; crystal: Si; face: (001)-2×1; cover of the other sites: none; site: the two atoms of one dimer)", "what_changes": "the site's atoms", "here": "at the two atoms of one dimer (bare Si and bare P)"}, {"series": "dissociative adsorption, as the reaction changes (crystal: Si; face: (001)-2×1; cover of the other sites: none; at the two atoms of one dimer (bare Si and bare P))", "what_changes": "the reaction", "here": "GeH₄(g) → GeH₃* + H*"}], "method": {"slab": "The slab has 7 atomic layers, and was built at the bulk's r²SCAN+rVV10 lattice constants. Its lowest two layers are held, as is the underside's ending of H. The top's reconstruction and cover were chosen, and weren't tested against others. For this record DFT relaxed all but the 64 held atoms of the slab's 144 (Si₁₁₁PH₃₂), in a periodic cell of 15.37 by 15.37 Å at 90° (2.36 nm²) that is 25 Å high.", "dft": "Plane-wave PAW DFT in our DFT code, with a cutoff of 510 eV (around which the plane waves fade out), the single k-point (0.25, 0.25), Gaussian smearing of 0.02 eV and a dipole correction. Each gas is one molecule in a box, at the same cutoff. Structures were converged on r²SCAN+rVV10's own forces, to 0.03 eV/Å unless a doubt says otherwise, by our optimiser, in which a learned potential only chooses the next point. Each energy is then a single point with a search for lower electronic states, magnetic ones included. The values in HSE06-D3(BJ), rev-vdW-DF2 and RPBE are such single points on r²SCAN+rVV10's structures, and not those methods' own minima or saddles. RPBE has no dispersion term, so can put a state that dispersion binds, as it does a large adsorbed molecule, far too high.", "search": "Paths were searched with the potential PET-MAD (PET-MAD-S 1.6, learned from r²SCAN without spin), with D3(BJ) added. From 2 choices of reacting atoms it relaxed 309 poses with the bonds half made, tried to climb from 38 of them to saddles, and drove the bonds from 30 other starts, and found 34 paths, repeats included. The choices were of these sorts: GeH₃ goes to the Si atom and H to the P atom; GeH₃ goes to the P atom and H to the Si atom. Some of those tries were on this slab with its other bare atoms of group IV capped by H, since the potential can let them catch the fragments. A saddle from there was only a first guess on the bare slab. 2 of the lowest paths were then tried in DFT. The record gives one that runs downhill from the gas if there is one, and otherwise the lowest, preferring those without side reactions. Each saddle has a negative curvature in DFT, and was followed down on both sides. A lower path, or another reaction altogether, may exist. Any barrier between the gas and the path's start wasn't searched for in DFT.", "zero_point_terms": "They are harmonic, from the vibrations of 11 atoms at and around the reacting bonds, with all the others held. Each is for r²SCAN+rVV10's own states, and needn't suit a method whose value is between others.", "warnings": "The optimiser's points go through the program's interface for dynamics, which can warn of a trajectory's energy whenever the search jumps to an unrelated structure. A real change of electronic state at a given structure shows against its single point, and is then listed as a doubt."}, "known_errors": ["This sort of step missed our check against measurements. Against 3 measured activation energies of hydrides' and HCl's sticking on Si(001) and Ge(001), with zero-point terms added and the lowest of our mechanisms for each, r²SCAN+rVV10 was off by 0.33 eV on average (98% of their mean size), and too low in each. On the same structures the error was 0.26 eV (77%) in HSE06-D3(BJ), 0.21 eV (62%) in rev-vdW-DF2, 0.19 eV (57%) in RPBE. An apparent activation energy of sticking is only a rough measure of the saddle's energy from the gas.", "In 94 random steps of this kind, a second search with two to four times the tries found a path more than 0.1 eV lower, or one with no barrier, in 6, where barriers averaged 1.0 eV. Six slower ones hadn't ended, and neither search can find a mechanism that wasn't among its routes.", "On our structures, mostly of non-metals, VASP's single points repeated 133 of r²SCAN+rVV10's barriers to 0.008 eV on average (1% of their mean size), and 159 reaction energies to 0.012 eV (1%). A finer k-mesh moved such values by under 0.01 eV on average (under 1%), and by 0.17 eV at most.", "Energies are electronic ones, extrapolated to no smearing, with no zero-point, thermal or entropy terms and no spin–orbit coupling. They hold for this slab and coverage, and the slab's size wasn't varied for this case."], "reacting_bonds": {"site_and_mechanism": "GeH₃ goes to the P atom and H to the Si atom", "bonds_to_form": ["Ge145–P12", "H146–Si11"], "bonds_to_break": ["Ge145–H146"]}, "outcome": "One saddle was found on the path.", "values": [{"quantity": "barrier", "definition": "The energy of the saddle less that of the path's start.", "eV": {"r²SCAN+rVV10": 0.32, "HSE06-D3(BJ)": 0.28, "rev-vdW-DF2": 0.31, "RPBE": 0.36}, "agreement": "The slab's 3 methods with dispersion span 0.04 eV, or 12% of r²SCAN+rVV10's value.", "zero_point_term_to_add_eV": {"r²SCAN+rVV10": -0.02}}, {"quantity": "saddle's energy from the gas", "definition": "The energy of the saddle less that of the reactants apart. It's negative where the saddle lies below the gas's level.", "eV": {"r²SCAN+rVV10": 0.16, "HSE06-D3(BJ)": 0.11, "rev-vdW-DF2": 0.11, "RPBE": 0.54}, "agreement": "The slab's 3 methods with dispersion agree on the sign, and span 0.05 eV, or 31% of r²SCAN+rVV10's value. RPBE, without dispersion, has the same sign as r²SCAN+rVV10.", "zero_point_term_to_add_eV": {"r²SCAN+rVV10": 0.0}}, {"quantity": "reverse barrier", "definition": "The energy of the saddle less that of the path's end.", "eV": {"r²SCAN+rVV10": 1.76, "HSE06-D3(BJ)": 1.83, "rev-vdW-DF2": 1.64, "RPBE": 1.55}, "agreement": "The slab's 3 methods with dispersion span 0.19 eV, or 11% of r²SCAN+rVV10's value.", "zero_point_term_to_add_eV": {"r²SCAN+rVV10": -0.06}}, {"quantity": "largest rise", "definition": "Each method's own largest rise from one state to a later one, between the reactants and the products, among the states that it calculated. In r²SCAN+rVV10 it's from the path's start to the saddle.", "eV": {"r²SCAN+rVV10": 0.32, "HSE06-D3(BJ)": 0.28, "rev-vdW-DF2": 0.31, "RPBE": 0.54}, "agreement": "The slab's 3 methods with dispersion span 0.04 eV, or 12% of r²SCAN+rVV10's value.", "zero_point_term_to_add_eV": {"r²SCAN+rVV10": -0.02}}, {"quantity": "adsorption energy", "definition": "The energy of the path's start less that of the reactants apart. It's negative where the gas binds, before it reacts. Only places near the reacting sites were searched.", "eV": {"r²SCAN+rVV10": -0.16, "HSE06-D3(BJ)": -0.18, "rev-vdW-DF2": -0.2, "RPBE": 0.17}, "agreement": "The slab's 3 methods with dispersion agree on the sign, and span 0.04 eV, or 25% of r²SCAN+rVV10's value. RPBE, without dispersion, has the opposite sign to r²SCAN+rVV10.", "zero_point_term_to_add_eV": {"r²SCAN+rVV10": 0.02}}, {"quantity": "reaction energy", "definition": "The energy of the path's end less that of the reactants apart. It's negative where the step releases energy. The product is the minimum in which this path ends, and may not be the lowest.", "eV": {"r²SCAN+rVV10": -1.6, "HSE06-D3(BJ)": -1.72, "rev-vdW-DF2": -1.53, "RPBE": -1.01}, "agreement": "The slab's 3 methods with dispersion agree on the sign, and span 0.19 eV, or 12% of r²SCAN+rVV10's value. RPBE, without dispersion, has the same sign as r²SCAN+rVV10.", "zero_point_term_to_add_eV": {"r²SCAN+rVV10": 0.06}}], "rate_constants": {"about": "log₁₀ of rates in s⁻¹ over one saddle at one site, by harmonic transition-state theory. Each takes its method's energies, and r²SCAN+rVV10's quantum vibrations of the atoms that the zero-point terms cover, with those under 50 cm⁻¹ raised to that. The spread is that of the methods with dispersion. It isn't the whole error, since tunnelling, other paths, anharmonic motion and the other atoms' entropy are left out. None is given where a barrier is too low for the theory, or from a molecule that the method binds by under 3kT. They haven't been checked against measurements, and aren't rates of growth or etching.", "tables": [{"of": "From the gas over the saddle. It's for a free site and an ideal gas at 1 Torr, and holds while adsorbed molecules mostly desorb again. None is given where they would mostly fill the site.", "rates": [{"celsius": 400, "log10_per_second": {"r²SCAN+rVV10": 1.3, "HSE06-D3(BJ)": 1.7, "rev-vdW-DF2": 1.6, "RPBE": -1.5}, "spread_in_decades": 0.4}, {"celsius": 600, "log10_per_second": {"r²SCAN+rVV10": 1.7, "HSE06-D3(BJ)": 2.0, "rev-vdW-DF2": 2.0, "RPBE": -0.4}, "spread_in_decades": 0.3}, {"celsius": 800, "log10_per_second": {"r²SCAN+rVV10": 2.0, "HSE06-D3(BJ)": 2.3, "rev-vdW-DF2": 2.3, "RPBE": 0.3}, "spread_in_decades": 0.3}, {"celsius": 1000, "log10_per_second": {"r²SCAN+rVV10": 2.3, "HSE06-D3(BJ)": 2.5, "rev-vdW-DF2": 2.5, "RPBE": 0.8}, "spread_in_decades": 0.2}]}, {"of": "From the path's start over the saddle. The molecule can desorb instead, so this doesn't rank gases by how readily they react.", "rates": [{"celsius": 400, "log10_per_second": {"r²SCAN+rVV10": null, "HSE06-D3(BJ)": null, "rev-vdW-DF2": 10.0, "RPBE": null}}]}, {"of": "Backwards from the path's end over the saddle.", "rates": [{"celsius": 400, "log10_per_second": {"r²SCAN+rVV10": -0.2, "HSE06-D3(BJ)": -0.7, "rev-vdW-DF2": 0.7, "RPBE": 1.4}, "spread_in_decades": 1.4}, {"celsius": 600, "log10_per_second": {"r²SCAN+rVV10": 2.8, "HSE06-D3(BJ)": 2.4, "rev-vdW-DF2": 3.5, "RPBE": 4.0}, "spread_in_decades": 1.1}, {"celsius": 800, "log10_per_second": {"r²SCAN+rVV10": 4.7, "HSE06-D3(BJ)": 4.3, "rev-vdW-DF2": 5.2, "RPBE": 5.7}, "spread_in_decades": 0.9}, {"celsius": 1000, "log10_per_second": {"r²SCAN+rVV10": 6.0, "HSE06-D3(BJ)": 5.7, "rev-vdW-DF2": 6.4, "RPBE": 6.8}, "spread_in_decades": 0.7}]}]}, "notes": ["HSE06-D3(BJ)'s values are less sure, since the program warned of the surface before the step, the path's start, the saddle and the path's end (dispersion reference change, gap may close)."], "states": {"about": "All of these are r²SCAN+rVV10's, unless a key names another method. An atom's number is its place in the cell, and a bonded neighbour is any atom within about 1.3 times the sum of the covalent radii, which at a saddle can be a mere contact. Energies count from the surface before the step, with any arriving gas far away. An imaginary wavenumber is from DFT's curvature along a direction that the optimiser's model gave, so its size is a lower limit. Stiff vibrations are the harmonic ones above 1300 cm⁻¹, of the atoms around the reacting bonds alone. Bader's charges are left out where their basins were doubtful, and on a slab with covalent bonds between like atoms, where their signs can mislead. Löwdin's are on another scale, and are too positive by the electrons that their orbitals miss, as their mean shows. Atoms' moments are Hirshfeld's. A slab's gap and edges are those of the whole thin slab at its k-points, surface states and underside included, so they aren't the material's own. Those points omit Γ, so they can overstate even the slab's gap, and serve only to compare states. Where a molecule has no bound empty level, its LUMO is a state of its box. The dipole is the whole cell's, and is positive where its positive end is on top.", "in_order": [{"state": "the surface before the step", "is": "a minimum", "bonded_neighbours_Å": {"Si11": "P12 2.30, Si23 2.36, Si27 2.36", "P12": "Si11 2.30, Si28 2.32, Si24 2.32"}, "loewdin_charges_e": {"Si11": 0.16, "P12": -0.16, "mean of all atoms": 0.04}, "moments_muB": {"cell": 1.0, "Si11": 0.55}, "gap_eV": {"r²SCAN+rVV10": 0.59, "HSE06-D3(BJ)": 0.95}, "band_edges_from_the_vacuum_eV": {"r²SCAN+rVV10": {"highest_filled": -5.33, "lowest_empty": -4.73}, "HSE06-D3(BJ)": {"highest_filled": -5.48, "lowest_empty": -4.53}}, "dipole_e_Å": -0.34}, {"state": "the arriving gas", "is": "a molecule of GeH₄", "lengths_Å": {"Ge145–H146": 1.52}, "stiff_vibrations_per_cm": [2165, 2175, 2176, 2176], "bonded_neighbours_Å": {"Ge145": "H146 1.52, H149 1.52, H148 1.52, H147 1.52", "H146": "Ge145 1.52"}, "loewdin_charges_e": {"Ge145": 0.39, "H146": -0.04, "mean of all atoms": 0.04}, "homo_lumo_gap_eV": {"r²SCAN+rVV10": 8.5, "HSE06-D3(BJ)": 8.66}}, {"state": "the path's start", "is": "a minimum", "energy_eV": -0.16, "lengths_Å": {"Ge145–P12": 3.67, "H146–Si11": 1.79, "Ge145–H146": 1.62}, "stiff_vibrations_per_cm": [1682, 2159, 2202, 2218], "bonded_neighbours_Å": {"Si11": "H146 1.79, P12 2.27, Si23 2.34, Si27 2.34", "P12": "Si11 2.27, Si28 2.33, Si24 2.33", "Ge145": "H149 1.51, H148 1.51, H147 1.52, H146 1.62", "H146": "Ge145 1.62, Si11 1.79"}, "loewdin_charges_e": {"Si11": 0.34, "P12": -0.19, "Ge145": 0.52, "H146": -0.08, "mean of all atoms": 0.04}, "moments_muB": {"cell": -1.0, "Si7": -0.18, "Si15": -0.15, "Si4": -0.12}, "gap_eV": {"r²SCAN+rVV10": 0.14, "HSE06-D3(BJ)": 0.24}, "dipole_e_Å": 0.18}, {"state": "the saddle", "is": "a saddle", "energy_eV": 0.16, "lengths_Å": {"Ge145–P12": 2.88, "H146–Si11": 1.58, "Ge145–H146": 1.87}, "angles_deg": {"H146–Ge145–P12": 71, "Ge145–H146–Si11": 124}, "imaginary_wavenumber_per_cm": 209, "stiff_vibrations_per_cm": [1720, 2087, 2156, 2198], "bonded_neighbours_Å": {"Si11": "H146 1.58, P12 2.29, Si23 2.35, Si27 2.35", "P12": "Si11 2.29, Si24 2.32, Si28 2.32, Ge145 2.88", "Ge145": "H148 1.51, H149 1.52, H147 1.54, H146 1.87, P12 2.88", "H146": "Si11 1.58, Ge145 1.87"}, "loewdin_charges_e": {"Si11": 0.32, "P12": -0.17, "Ge145": 0.53, "H146": -0.07, "mean of all atoms": 0.04}, "moments_muB": {"cell": 1.0, "Si4": 0.16, "Si7": 0.13, "Si15": 0.11}, "gap_eV": {"r²SCAN+rVV10": 0.11, "HSE06-D3(BJ)": 0.18}, "dipole_e_Å": 0.13}, {"state": "the path's end", "is": "a minimum", "energy_eV": -1.6, "lengths_Å": {"Ge145–P12": 2.33, "H146–Si11": 1.49, "Ge145–H146": 3.58}, "stiff_vibrations_per_cm": [2147, 2170, 2176, 2180], "bonded_neighbours_Å": {"Si11": "H146 1.49, P12 2.34, Si23 2.36, Si27 2.36", "P12": "Ge145 2.33, Si28 2.33, Si24 2.34, Si11 2.34", "Ge145": "H147 1.52, H148 1.52, H149 1.52, P12 2.33", "H146": "Si11 1.49"}, "loewdin_charges_e": {"Si11": 0.27, "P12": 0.01, "Ge145": 0.39, "H146": -0.04, "mean of all atoms": 0.04}, "moments_muB": {"cell": 1.0, "Si4": 0.18, "Si7": 0.13, "Si15": 0.12}, "gap_eV": {"r²SCAN+rVV10": 0.12, "HSE06-D3(BJ)": 0.19}, "dipole_e_Å": -0.03}]}, "structures": {"about": "Positions in Å of the reacting groups and the atoms that hold them, with the vacuum along +z. The slab is periodic in its plane, so two bonded atoms may be printed a cell apart. The minima and saddles are r²SCAN+rVV10's.", "the path's start": "Si11 8.69 7.69 14.62; P12 10.93 7.69 15.00; Si23 7.80 5.72 13.72; Si24 11.38 5.76 13.76; Si27 7.80 9.65 13.72; Si28 11.38 9.61 13.77; Ge145 8.58 7.54 17.81; H146 8.06 7.69 16.29; H147 7.29 7.48 18.60; H148 9.37 6.25 17.82; H149 9.41 8.78 18.05", "the saddle": "Si11 8.63 7.68 14.72; P12 10.91 7.69 14.91; Si23 7.79 5.73 13.71; Si24 11.39 5.73 13.74; Si27 7.79 9.64 13.72; Si28 11.39 9.64 13.74; Ge145 9.76 7.59 17.55; H146 8.38 7.68 16.29; H147 8.51 7.57 18.44; H148 10.46 6.25 17.61; H149 10.56 8.86 17.79", "the path's end": "Si11 8.51 7.69 14.91; P12 10.86 7.70 14.79; Si23 7.80 5.77 13.73; Si24 11.39 5.68 13.72; Si27 7.80 9.60 13.73; Si28 11.38 9.70 13.70; Ge145 11.74 7.80 16.94; H146 8.21 7.69 16.37; H147 10.71 8.45 17.85; H148 12.05 6.37 17.36; H149 13.01 8.64 16.82"}, "run_times": ["relaxations with the learned potential PET-MAD and D3(BJ) (144 atoms): 82 s on 8 vCPUs (AMD EPYC).", "r²SCAN+rVV10 relaxation in our DFT code, with the learned potential PET-MAD choosing the steps, 6 runs (144 to 149 atoms): 198 to 738 s each on 16 vCPUs (AMD EPYC).", "r²SCAN+rVV10 single point in our DFT code, with a search for lower electronic states, 9 runs (144 to 149 atoms): 94 to 442 s each on 16 vCPUs (AMD EPYC).", "search for the step's paths with the learned potential PET-MAD and D3(BJ), 3 runs (149 to 163 atoms): 1,542 to 4,817 s each on 16 vCPUs (AMD EPYC).", "r²SCAN+rVV10 relaxation of a molecule in our DFT code, with the learned potential PET-MAD choosing the steps (5 atoms): 18 s on 8 vCPUs (AMD EPYC).", "r²SCAN+rVV10 single point of a molecule in our DFT code, with a search for lower electronic states (5 atoms): 19 s on 8 vCPUs (AMD EPYC).", "r²SCAN+rVV10 search for saddles and their ends in our DFT code, with the learned potential PET-MAD choosing the steps (149 atoms): 2,263 s on 16 vCPUs (AMD EPYC).", "rev-vdW-DF2 single point of a molecule in our DFT code, with a search for lower electronic states (5 atoms): 11 s on 8 vCPUs (AMD EPYC).", "RPBE single point of a molecule in our DFT code, with a search for lower electronic states (5 atoms): 6 s on 8 vCPUs (AMD EPYC).", "HSE06-D3(BJ) single point of a molecule in our DFT code, with a search for lower electronic states (5 atoms): 16 s on 8 vCPUs (AMD EPYC).", "rev-vdW-DF2 single point in our DFT code, with a search for lower electronic states (144 atoms): 79 s on 16 vCPUs (AMD EPYC).", "RPBE single point in our DFT code, with a search for lower electronic states (144 atoms): 67 s on 16 vCPUs (AMD EPYC).", "HSE06-D3(BJ) single point in our DFT code, with a search for lower electronic states (144 atoms): 19 s on one H200.", "rev-vdW-DF2 single points on 3 structures in our DFT code, with a search for lower electronic states (149 atoms): 674 s on 16 vCPUs (AMD EPYC).", "RPBE single points on 3 structures in our DFT code, with a search for lower electronic states (149 atoms): 364 s on 16 vCPUs (AMD EPYC).", "HSE06-D3(BJ) single points on 3 structures in our DFT code, with a search for lower electronic states (149 atoms): 65 s on one H200.", "r²SCAN+rVV10 force constants by finite differences in our DFT code, 4 runs (144 to 149 atoms): 728 to 1,905 s each on 16 vCPUs (AMD EPYC).", "r²SCAN+rVV10 force constants by finite differences in our DFT code (5 atoms): 53 s on 8 vCPUs (AMD EPYC)."]}